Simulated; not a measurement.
{"material": "amorphous SiO₂/largely crystalline HfO₂ with an oxide layer of 75% Al and 25% Eu", "family": "dipole layers between amorphous silica and largely crystalline hafnia", "design": {"dopant": "Eu", "codopant": "Al", "share": 75}, "added_cations_1e14_per_cm2": {"Al": 5.44, "Eu": 1.81}, "method": "Learned potentials made this structure. NEP89 quenched the two films, and PET-MAD relaxed them, and then, with every mass set to 25 u, melted the middle of the stack at 5000 K, held it at 3200 K for 4.5 ps, cooled it to 1400 K in 9 ps and then to 100 K, and relaxed it. r²SCAN in VASP at 420 eV (PAW, Γ point, dipole correction) then relaxed it for up to 12 steps, towards 0.12 eV/Å. Atoms tagged 0 stayed where the potentials put them, and those tagged 2 moved as one body. A threshold shift is the vacuum step of a blank, which is the same stack with a layer of HfO₂, less this stack's. The learned potential is poor for open 4f shells, so it melted Y in place of Eu, and only the DFT relaxation tells the two apart. There Eu is trivalent, with its 4f electrons held in the core, so their levels are left out of the gap. Our DFT code has no PAW file of Eu, Gd or Yb with 4f in the core, so VASP calculated these cells. The undoped ones are our DFT code's.", "check_against_measurements": "This method missed its check: for six elements, differences between mean shifts were 0.32 V off, where 0.25 was allowed and predicting no change gives 0.44. That supports a large change's direction, and not its size. The other quantities are unchecked. Measured with Al alone, in other stacks: +40 mV for each 10¹⁴/cm² (Suarez-Segovia et al., IEEE Electron Device Letters), and +0.12 V for 0.56 nm of its oxide (Zheng et al., IEEE Transactions on Electron Devices, 2022). No measured shift was compared for Eu.", "limits": "There is no silicon channel, gate metal or fixed charge, and the layer was put at the interface by hand. The potentials have no explicit long-range electrostatics. PET-MAD's energies favour large dipoles more than r²SCAN's do, so it probably exaggerates differences between layers. The slab's free faces can set its gap. The melt's height is fixed by an assumed volume for each oxide, which the added thickness mostly repeats.", "note": "This is one small glass. Its step scatters from glass to glass by 0.6 to 1.2 V, depending on the layer, so only the mean of many is a prediction. A state's shares are of its weight inside VASP's PAW spheres, and another division would give other shares.", "zero_of_the_shifts": "The blank only adds HfO₂ to HfO₂, which should shift nothing, yet its vacuum step lies 0.26 ± 0.05 V from that of the stack with no layer, for an unknown cause. So the zero of these shifts is unsure by about that much, and those from the blank were mostly more negative than the measured ones.", "threshold_shift_of_all_cells_V": {"mean": 0.061, "standard_error": 0.088, "cells": 125, "mean_from_the_stack_with_no_layer": 0.329}, "r2SCAN": {"vacuum_step_hafnia_less_silica_eV": -1.644, "slab_gap_eV": 4.077, "highest_filled_state_shares": {"O": 0.84, "Si": 0.01, "Hf": 0.0, "Al": 0.0, "Eu": 0.15}, "lowest_empty_state_shares": {"O": 0.14, "Si": 0.0, "Hf": 0.86, "Al": 0.0, "Eu": 0.0}, "threshold_shift_V": -0.279, "largest_force_left_eV_per_angstrom": 0.084, "dopants": {"Al": {"effective_coordination_number": 4.0, "oxygen_bond_angstrom": 1.772, "share_of_its_oxygens_on_Si": 0.43, "share_of_its_oxygens_on_Hf": 0.52}, "Eu": {"effective_coordination_number": 5.86, "oxygen_bond_angstrom": 2.309, "share_of_its_oxygens_on_Si": 0.31, "share_of_its_oxygens_on_Hf": 0.69}}, "Si_O_Si_bridges": 41, "oxygens_on_one_Si": 14, "O_O_bonds": 0}, "structure_from_the_learned_potentials": {"cell_angstrom": [10.5, 10.5, 29.0], "elements": "O O O O O Si O Si O O O O Si O Si O Si O Si O O O O Si O Si Si Si O Si O O O Si O Si Si O Si Si O O Si O O Si O Si O O O O O O O Si Si O O O O Si O O O O O O Si O O Si O O O O Hf O Hf Hf Hf Hf O O O O O O O Hf O O O O O O Hf O Hf Hf O O O O O O Hf O O O O Hf O Hf O O O Hf O Hf O O O O Hf O O O O O Hf Hf Hf O O Hf Hf O O Hf O Hf Hf Hf O O Al Al O O O O O Eu O O Eu Al Al O Al O Al O", "tags": "11101000101010011001111111101001000111111101001000110011101000000100001011211122222121222121112122121111212211212121222222112212221211111211211211111111111111111111", "positions_angstrom": [[3.244, 2.049, 10.347], [2.638, 7.722, 10.097], [5.306, 7.734, 10.762], [7.817, 4.798, 8.182], [9.577, 2.693, 11.754], [1.522, 1.25, 6.431], [5.402, 3.393, 7.925], [4.64, 0.647, 6.562], [5.998, 10.312, 12.86], [2.52, 8.545, 5.611], [3.896, 4.709, 9.919], [1.077, 5.396, 6.911], [4.227, 0.876, 9.645], [9.558, 6.74, 8.143], [8.636, 4.002, 7.025], [9.703, 0.989, 9.704], [3.735, 7.737, 11.305], [3.071, 0.876, 6.317], [10.462, 2.067, 8.784], [3.466, 8.996, 12.262], [0.806, 7.493, 18.208], [7.69, 6.718, 10.159], [6.777, 2.344, 12.721], [0.047, 3.822, 10.949], [0.012, 0.285, 12.297], [5.305, 1.358, 15.768], [6.513, 0.993, 11.914], [1.106, 8.886, 6.328], [5.977, 5.179, 11.312], [4.436, 5.568, 5.93], [0.708, 10.421, 5.868], [0.739, 3.063, 9.731], [4.964, 9.688, 5.928], [10.241, 6.297, 6.723], [1.336, 2.779, 5.825], [6.148, 7.441, 14.451], [4.387, 4.96, 11.439], [10.444, 8.424, 13.623], [2.738, 2.775, 11.76], [0.081, 10.007, 13.752], [6.843, 1.022, 15.379], [9.628, 5.005, 10.262], [2.011, 4.146, 6.458], [7.18, 8.615, 14.771], [1.316, 8.785, 7.955], [4.153, 4.334, 8.409], [2.503, 1.7, 12.926], [5.995, 3.208, 6.4], [0.04, 7.7, 5.945], [4.352, 5.691, 7.55], [1.44, 3.874, 11.829], [1.532, 10.221, 14.589], [7.597, 3.036, 6.295], [9.241, 5.176, 6.056], [3.136, 10.166, 9.562], [9.476, 1.074, 11.311], [6.484, 6.722, 11.291], [9.753, 3.099, 7.766], [6.582, 7.011, 12.925], [5.626, 4.54, 5.536], [3.855, 8.33, 7.85], [4.02, 8.399, 6.22], [4.667, 7.1, 5.484], [5.421, 1.825, 5.796], [1.115, 1.322, 7.976], [5.52, 0.947, 10.614], [2.792, 3.655, 7.811], [5.012, 0.698, 8.146], [2.661, 8.774, 8.872], [3.067, 4.83, 5.416], [3.981, 3.679, 12.291], [8.626, 5.834, 9.111], [2.426, 0.448, 19.883], [7.403, 5.394, 17.886], [2.251, 2.003, 23.583], [9.806, 3.126, 15.466], [3.868, 9.332, 19.449], [5.575, 8.184, 19.318], [7.501, 8.401, 23.156], [2.249, 5.815, 22.061], [0.501, 8.402, 23.159], [0.501, 3.15, 23.158], [7.501, 6.928, 21.768], [9.161, 0.261, 20.033], [0.5, 9.652, 21.574], [2.996, 9.929, 17.547], [0.501, 1.679, 21.768], [5.752, 7.256, 23.582], [0.501, 4.402, 21.576], [3.157, 8.81, 15.906], [9.249, 9.695, 23.529], [5.709, 5.526, 19.838], [4.175, 5.092, 17.628], [2.375, 8.264, 19.925], [9.25, 2.003, 23.582], [3.271, 2.84, 18.263], [4.001, 8.401, 23.159], [7.5, 1.678, 21.768], [8.113, 9.663, 16.043], [5.75, 5.814, 22.06], [9.658, 8.485, 16.269], [1.776, 7.463, 15.725], [2.221, 5.215, 19.617], [4.659, 8.287, 14.515], [2.25, 7.254, 23.584], [9.166, 3.008, 19.916], [5.75, 0.565, 22.058], [9.25, 7.254, 23.584], [5.835, 0.252, 19.849], [0.229, 5.05, 17.696], [3.998, 4.4, 21.577], [0.505, 9.068, 19.463], [7.5, 9.652, 21.572], [2.199, 6.208, 17.562], [3.999, 9.651, 21.575], [2.312, 2.011, 16.067], [2.248, 9.696, 23.532], [2.25, 0.566, 22.059], [0.501, 6.929, 21.769], [9.251, 0.566, 22.057], [5.75, 2.005, 23.583], [5.75, 4.446, 23.534], [3.84, 7.57, 17.323], [9.151, 8.244, 19.498], [7.5, 3.15, 23.159], [4.001, 1.678, 21.769], [9.982, 5.956, 15.425], [4.0, 6.927, 21.772], [7.498, 4.402, 21.575], [2.248, 4.445, 23.535], [7.46, 4.147, 19.447], [9.251, 5.815, 22.06], [7.396, 9.238, 19.401], [5.695, 2.941, 19.592], [5.135, 0.917, 17.311], [2.052, 1.212, 18.002], [4.137, 4.202, 19.489], [9.25, 4.444, 23.532], [0.581, 2.541, 18.426], [9.303, 1.497, 18.54], [5.751, 9.696, 23.532], [0.271, 4.231, 19.524], [5.803, 6.642, 17.726], [4.001, 3.15, 23.16], [3.632, 6.276, 12.035], [2.083, 4.678, 16.12], [0.242, 4.473, 15.96], [6.158, 1.506, 18.597], [9.225, 5.522, 19.893], [8.021, 0.469, 11.51], [9.351, 0.208, 14.631], [7.799, 0.075, 17.887], [4.767, 2.865, 15.598], [8.341, 2.218, 14.23], [5.987, 6.426, 15.677], [0.322, 0.035, 18.034], [9.2, 6.777, 17.728], [3.394, 3.508, 16.537], [4.561, 9.69, 13.387], [7.566, 2.525, 18.091], [0.08, 7.527, 15.096], [7.29, 8.113, 17.518], [2.5, 1.202, 14.549], [4.13, 0.32, 14.861]]}, "structure_after_r2SCAN": {"cell_angstrom": [10.5, 10.5, 29.0], "elements": "O O O O O Si O Si O O O O Si O Si O Si O Si O O O O Si O Si Si Si O Si O O O Si O Si Si O Si Si O O Si O O Si O Si O O O O O O O Si Si O O O O Si O O O O O O Si O O Si O O O O Hf O Hf Hf Hf Hf O O O O O O O Hf O O O O O O Hf O Hf Hf O O O O O O Hf O O O O Hf O Hf O O O Hf O Hf O O O O Hf O O O O O Hf Hf Hf O O Hf Hf O O Hf O Hf Hf Hf O O Al Al O O O O O Eu O O Eu Al Al O Al O Al O", "tags": "11101000101010011001111111101001000111111101001000110011101000000100001011211122222121222121112122121111212211212121222222112212221211111211211211111111111111111111", "positions_angstrom": [[3.26, 2.063, 10.298], [2.599, 7.686, 10.062], [5.262, 7.695, 10.672], [7.817, 4.798, 8.182], [9.632, 2.68, 11.756], [1.522, 1.25, 6.431], [5.402, 3.393, 7.925], [4.64, 0.647, 6.562], [6.005, 10.224, 12.693], [2.52, 8.545, 5.611], [3.863, 4.7, 9.914], [1.077, 5.396, 6.911], [4.228, 0.878, 9.621], [9.558, 6.74, 8.143], [8.636, 4.002, 7.025], [9.634, 1.008, 9.664], [3.705, 7.688, 11.255], [3.071, 0.876, 6.317], [10.462, 2.067, 8.784], [3.432, 8.952, 12.204], [0.842, 7.345, 17.966], [7.688, 6.74, 10.107], [6.616, 2.357, 12.693], [0.063, 3.844, 10.947], [0.073, 0.205, 12.162], [5.335, 1.205, 15.591], [6.476, 1.006, 11.869], [1.106, 8.886, 6.328], [5.978, 5.146, 11.215], [4.436, 5.568, 5.93], [0.708, 10.421, 5.868], [0.742, 3.039, 9.748], [4.964, 9.688, 5.928], [10.241, 6.297, 6.723], [1.336, 2.779, 5.825], [6.148, 7.338, 14.318], [4.395, 4.927, 11.422], [10.515, 8.289, 13.38], [2.73, 2.785, 11.706], [0.129, 9.868, 13.586], [6.869, 0.838, 15.212], [9.618, 5.001, 10.265], [2.011, 4.146, 6.458], [7.155, 8.531, 14.623], [1.316, 8.785, 7.955], [4.153, 4.334, 8.409], [2.433, 1.679, 12.818], [5.995, 3.208, 6.4], [0.04, 7.7, 5.945], [4.352, 5.691, 7.55], [1.466, 3.933, 11.797], [1.579, 10.065, 14.429], [7.597, 3.036, 6.295], [9.241, 5.176, 6.056], [3.142, 10.159, 9.567], [9.52, 1.069, 11.278], [6.46, 6.7, 11.187], [9.753, 3.099, 7.766], [6.602, 6.963, 12.797], [5.626, 4.54, 5.536], [3.855, 8.33, 7.85], [4.02, 8.399, 6.22], [4.667, 7.1, 5.484], [5.421, 1.825, 5.796], [1.115, 1.322, 7.976], [5.558, 0.967, 10.533], [2.792, 3.655, 7.811], [5.012, 0.698, 8.146], [2.661, 8.774, 8.872], [3.067, 4.83, 5.416], [3.985, 3.65, 12.276], [8.626, 5.834, 9.111], [2.448, 0.256, 19.647], [7.373, 5.213, 17.657], [2.273, 1.792, 23.326], [9.883, 2.925, 15.381], [3.884, 9.145, 19.199], [5.594, 8.015, 19.103], [7.523, 8.19, 22.899], [2.271, 5.604, 21.804], [0.522, 8.191, 22.902], [0.523, 2.94, 22.901], [7.523, 6.717, 21.511], [9.198, 0.092, 19.79], [0.522, 9.442, 21.317], [2.984, 9.769, 17.319], [0.523, 1.469, 21.512], [5.774, 7.045, 23.325], [0.523, 4.192, 21.319], [3.131, 8.657, 15.696], [9.27, 9.484, 23.273], [5.729, 5.35, 19.617], [4.196, 4.942, 17.42], [2.403, 8.085, 19.673], [9.271, 1.792, 23.325], [3.297, 2.68, 18.067], [4.023, 8.19, 22.903], [7.521, 1.467, 21.511], [8.166, 9.52, 15.856], [5.772, 5.604, 21.803], [9.672, 8.281, 15.979], [1.798, 7.284, 15.504], [2.248, 5.05, 19.403], [4.668, 8.168, 14.377], [2.272, 7.043, 23.328], [9.19, 2.85, 19.658], [5.771, 0.354, 21.801], [9.272, 7.043, 23.327], [5.883, 0.075, 19.621], [0.3, 4.882, 17.459], [4.02, 4.19, 21.32], [0.536, 8.904, 19.208], [7.522, 9.441, 21.316], [2.234, 6.056, 17.345], [4.02, 9.44, 21.318], [2.347, 1.871, 15.894], [2.27, 9.485, 23.276], [2.272, 0.355, 21.802], [0.523, 6.718, 21.512], [9.272, 0.355, 21.8], [5.772, 1.794, 23.326], [5.772, 4.236, 23.278], [3.849, 7.429, 17.112], [9.182, 8.098, 19.242], [7.522, 2.939, 22.902], [4.022, 1.468, 21.513], [10.065, 5.744, 15.114], [4.022, 6.716, 21.515], [7.52, 4.191, 21.318], [2.269, 4.235, 23.278], [7.48, 3.964, 19.203], [9.272, 5.604, 21.803], [7.423, 9.069, 19.167], [5.721, 2.771, 19.346], [5.148, 0.731, 17.123], [2.078, 1.055, 17.792], [4.167, 4.033, 19.262], [9.272, 4.233, 23.275], [0.636, 2.363, 18.265], [9.344, 1.345, 18.315], [5.773, 9.485, 23.275], [0.301, 4.07, 19.284], [5.81, 6.49, 17.538], [4.022, 2.939, 22.903], [3.652, 6.248, 12.026], [2.15, 4.53, 15.898], [0.332, 4.303, 15.736], [6.202, 1.33, 18.376], [9.244, 5.337, 19.649], [8.059, 0.572, 11.635], [9.403, 0.049, 14.474], [7.836, -0.078, 17.68], [4.827, 2.722, 15.448], [8.356, 2.125, 14.078], [6.007, 6.283, 15.502], [0.343, -0.122, 17.789], [9.21, 6.589, 17.477], [3.44, 3.365, 16.352], [4.602, 9.587, 13.276], [7.596, 2.356, 17.861], [0.127, 7.334, 14.823], [7.291, 7.969, 17.31], [2.517, 1.062, 14.389], [4.157, 0.216, 14.681]]}, "run_times": ["melt and quench of 2 cells with the learned potential PET-MAD, 64 runs (164 atoms): 3,118 to 6,490 s each on 4 vCPUs (AMD EPYC).", "r²SCAN relaxation in VASP, 128 runs (164 atoms): 824 to 10,440 s each on 16 vCPUs (AMD EPYC, Intel Xeon).", "HSE06 single point in VASP, 4 runs (164 atoms): 1,146 to 2,116 s each on 16 vCPUs (AMD EPYC)."]}